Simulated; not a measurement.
{"formula": "Ba2DySbO6", "space_group": "Fm-3m", "property": "point defect", "of": {"defect": "N on O's site"}, "method": {"name": "r²SCAN supercell at one k-point, searched from several starting structures in PBEsol, relaxed in VASP, given its energies by single points in our DFT code, corrected for its size, and set against HSE06's band edges", "program": "VASP 6.6.1 for the supercells' structures, with our DFT code for their energies, our DFT code for the band edges and the permittivity, and pydefect 0.10.1 for the correction", "known_error": "Twenty-four acceptors' levels were 0.26 eV from measured ones on average, and mostly too deep; formation energies were 0.5 eV off for Schottky and Frenkel pairs, nearly all in halides, and a like calculation of neutral oxygen vacancies was 0.8 eV off. All those tests but the oxygen vacancies' had VASP's energies for the supercells, and not our DFT code's. The cells weren't relaxed again in our DFT code, which would usually change the energies only slightly. A capture's relaxation and emission peak are more sensitive to that."}, "notes": ["Charges from +1 to −1 were calculated, in a supercell of 60 atoms whose images lie 10.3 Å apart. There, at one mean-value k-point, away from Γ, VASP relaxed ten defect structures with PBEsol, and then, with r²SCAN, the best at each charge that the defect held. A relaxation stops, often at its first step in the second functional, once it is predicted to gain under 4 meV more in the first or 8 meV in the second, and that gain is counted. One that runs out of steps may have up to 50 meV left. The size correction (after Kumagai and Oba) uses a static permittivity of 22.", "Each charge's spin was chosen at a k-point that splits degenerate levels, and in PBEsol unless another came close there, so a higher one may be the true one. Only the nearest neighbours are listed, so longer bonds may be left out. HSE06 often makes so wide a gap too narrow, by a few tenths of an eV or, in the widest, by over 2 eV, so levels may lie further from one edge or both than is given, and one just inside the true gap may be missed. The edges' error also passes into the formation energies of charged states, and of those with a shallow or localised carrier.", "The remaining notes are on the crystal's structure and ground state.", "Dy is calculated as trivalent, with its 4f electrons held in the core, so their moment and levels are left out. Its PAW file is pslibrary's, regenerated with an added f projector that was set by agreement with VASP.", "The gap in r²SCAN is usually too narrow, but the 4f levels that are left out, above all Pr's and Tb's, can really lie inside a wide gap, and make the real one narrower still.", "The ground state's values with spin–orbit coupling are our DFT code's without it, plus the changes that VASP finds in r²SCAN, since our DFT code can't add it with our PAW files that hold 4f electrons in the core."], "values": {"host_band_gap_eV": 5.64, "stable_charges": [1, 0, -1], "transition_levels": [{"charges": "+1/0", "above_valence_band_eV": 1.35, "below_conduction_band_eV": 4.28}, {"charges": "0/-1", "above_valence_band_eV": 2.24, "below_conduction_band_eV": 3.4}], "formation_energy_with_fermi_level_at_valence_band_top_eV": {"+1": 1.64, "0": 3.0, "-1": 5.23}, "formation_energy_with_fermi_level_in_mid_gap_eV": 2.42, "growth_for_these_energies": {"favours_the_defect": "most", "chemical_potentials_from_elements_at_0_K_eV": {"N": -1.03, "O": -3.34}, "in_equilibrium_with": ["N₂ gas at 1000 K and 1 bar", "solid Ba₄DySbO₈ (structure by analogy)", "solid BaDy₂O₄ from the Materials Project", "solid Ba₃Sb₄O from the Materials Project"]}, "unpaired_electrons": {"+1": 2, "0": 1, "-1": 0}, "capture_of_a_carrier": {"charge_before": 0, "captures": "electron", "zero_phonon_line_eV": 3.4, "relaxation_energy_eV": null, "mean_phonon_energy_meV": null, "huang_rhys_factor": null, "classical_barrier_to_nonradiative_capture_eV": null, "emission_peak_if_radiative_eV": null, "emission_width_at_300_K_eV": null}}, "structure": {"cell": {"a": 8.434}, "sites": [["Ba", "8c", 0.25, 0.25, 0.25], ["Dy", "4a", 0, 0, 0], ["Sb", "4b", 0.5, 0.5, 0.5], ["O", "24e", 0.2639, 0, 0]], "relaxed_in": "r²SCAN", "starting_structure": "a measured one from the Crystallography Open Database"}, "ground_state": {"method": "r²SCAN", "program": "our DFT code", "energy_above_hull_meV_per_atom": 0, "magnetic_order_without_4f_moments": "none"}, "notes_on_the_results": {"notes": ["Aligned by the mean electrostatic potential, HSE06's valence-band top lies 0.79 eV below r²SCAN's, and its conduction-band bottom 0.27 eV above r²SCAN's, whose gap is 4.58 eV with the supercell's settings. These values leave out spin–orbit coupling, which hardly changes the ground state's gap. The 4f electrons of Dy are held in the core, so any band edge, level or trapping that they would bring is left out. Unless it is said below, a deep level stays put while those edges move, so its depth changes by that edge's shift.", "The formation energies and levels are from single points in our DFT code with r²SCAN, at the same k-point, on the structures that VASP relaxed: the perfect cell's and the defect's at charges of +1, 0 and −1. The elements' energies are our DFT code's too, as the chemical potentials are. The structures, the spins, the orbitals that decide which states count and the relaxation that follows a capture are VASP's. So are r²SCAN's own gap and band edges above, and the energy by which the perfect crystal traps a carrier, which therefore compares only roughly with the energies here. Our DFT code holds the 4f electrons of Dy in the core too, with an f projector that was set by agreement with VASP.", "At a charge of −1, it has 1 Sb at 1.98 Å and 1 Dy at 2.19 Å, where O had 1 Sb at 1.99 Å and 1 Dy at 2.23 Å. At a charge of 0, with one unpaired electron and 75% of the atoms' spin on one N, it has 1 Sb at 2.03 Å and 1 Dy at 2.30 Å, where O had 1 Sb at 1.99 Å and 1 Dy at 2.23 Å. At a charge of +1, with two unpaired electrons and 69% of the atoms' spin on one N, it has 1 Sb at 2.08 Å and 1 Dy at 2.38 Å, where O had 1 Sb at 1.99 Å and 1 Dy at 2.23 Å.", "At a charge of 0 the defect can capture an electron from the conduction-band bottom, which frees 3.40 eV. The energy that the atoms then give to phonons is too sensitive to the small forces that were left on the initial structure, so it isn't given, and nor is what follows from it. Any error in HSE06's gap passes into these energies. The electron is taken from its band's edge, though by this method it first traps itself in this crystal, by 0.63 eV, which would lower the zero-phonon line by as much.", "N₂ and O₂ are taken as no richer than at 1000 K and 1 bar, and all else is at 0 K. With the Fermi level less than 0.40 eV below the conduction-band bottom its energy is below zero, so it would form until it had pushed the Fermi level back."]}, "run_times": {"this_property": ["Our DFT code, r²SCAN single point (10 atoms, 4×4×4 k-mesh): 7 s on 4 vCPUs (Intel Xeon Platinum 8488C).", "Our DFT code, HSE06 single point with band energies (10 atoms, 4×4×4 k-mesh, bands at 1 k-point): 17 s on 16 vCPUs (Intel Xeon).", "Our DFT code, r²SCAN single point with band energies (10 atoms, 5×5×5 k-mesh, bands at 4 k-points): 6 s on 4 vCPUs (Intel Xeon).", "Our DFT code, r²SCAN DFPT Γ-point phonons, permittivity and Born charges with their ground state (10 atoms, 4×4×4 k-mesh, 4×4×4 k-mesh for the field's response in a reduced basis, 8×8×8 k-mesh for the sum of the electric susceptibility): 5.1 min on 4 vCPUs (Intel Xeon 6975P-C).", "pydefect, finite-size charge corrections, 12 runs: 2 to 3 s each on 4 vCPUs (AMD EPYC), summing to 30 s.", "Our DFT code, r²SCAN single point, 4 runs (60 atoms, 1 k-point): from 4 s to 83 s (spin-polarised) on 16 vCPUs (Intel Xeon), summing to 2.7 min.", "Its runs, timed or not, include those on the perfect crystal, and any on an element, but not those behind its hull of competing phases."]}}